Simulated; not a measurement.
{"formula": "Ba4WN4Cl2", "space_group": "P2_1/m", "property": "large polarons", "method": {"name": "r²SCAN+rVV10, by Fröhlich's model and Feynman's solution of it, from the band masses, the Born charges and the vibrations at Γ, with the response to a field in r²SCAN", "program": "dft", "known_error": "In our tests on six simple semiconductors and halides, the electrons' coupling lay within 20% of the value that follows from measurements in five (listed by Devreese, arXiv:cond-mat/0004497) and was half of it in CuCl (whose measured phonon we took from memory), and holes, edges of d or f bands and compounds of Pb, Bi or Po weren't tested."}, "notes": ["Spin–orbit coupling is left out. Where an edge is made of the levels of W, other than s levels, it can change that carrier's mass severalfold, and the other values change with the mass.", "Masses are in electron masses, at the polar phonons' energy from each band edge, and α is the Fröhlich coupling. The model leaves out short-range forces, which can trap a carrier whatever its α.", "Here k is in the reciprocal vectors of the cell that is given.", "The remaining notes are on the crystal's structure and ground state.", "The gap in r²SCAN+rVV10 is typically 20 to 30% too narrow, by our tests."], "caution": "Some of these results are doubtful; see the notes after them.", "values": {"electron_frohlich_coupling": 3.02, "electron_polaron_binding_meV": 100, "electron_polaron_mass_m_e": 1.3, "hole_frohlich_coupling": 7.29, "hole_polaron_binding_meV": null, "hole_polaron_mass_m_e": null, "mean_longitudinal_polar_phonon_meV": 32}, "structure": {"cell": {"a": 8.435, "b": 6.151, "c": 10.679, "beta": 100.16}, "sites": [["Ba", "2e", -0.0021, 0.25, 0.3682], ["Ba", "2e", 0.2891, 0.25, 0.7105], ["Ba", "2e", 0.4411, 0.25, 0.3798], ["Ba", "2e", 0.8126, 0.25, 0.913], ["W", "2e", 0.7759, 0.25, 0.6007], ["N", "2e", 0.6109, 0.25, 0.6966], ["N", "2e", 0.9674, 0.25, 0.7171], ["N", "4f", 0.2398, 0.5026, 0.5028], ["Cl", "2e", 0.1614, 0.25, 0.1026], ["Cl", "2e", 0.6584, 0.25, 0.1613]], "relaxed_in": "r²SCAN+rVV10", "starting_structure": "a calculated one from the Materials Project"}, "ground_state": {"method": "r²SCAN+rVV10", "program": "dft", "energy_above_hull_meV_per_atom": 0, "magnetic_order": "none"}, "notes_on_the_results": {"notes": ["ε∞ is 4.05 and ε₀ is 12.2, and 1/ε∞ − 1/ε₀, as a mean over directions, is 0.163. The longitudinal polar modes that screen most lie between 16 and 97 meV. One mean stands for them only roughly.", "Electrons, at Γ: the conductivity mass is 0.70, and α uses ⟨√m⟩² = 0.71. Summed over the polar modes, α is 3.02, and with a mean phonon of 32 meV the length √(ħ/2mω) is 13.0 Å. The polaron is bound by 100 meV, and its mass is 1.3.", "Holes, at a point near k = (0, 0.25, 0): the conductivity mass is 2.7, and α uses ⟨√m⟩² = 4.1. Summed over the polar modes, α is 7.29, and with a mean phonon of 31 meV the length √(ħ/2mω) is 5.4 Å. The polaron is bound by 268 meV, and its mass is 550. With the band's anisotropy, the coupling is taken to add to the polaron's mass as α = 11.20 would in a round band. By direction and band, the masses run from about 1.1 to 46 or more, so one mass stands for them only roughly. The polaron's binding and mass count as no value, since so strongly coupled a carrier may well trap itself and hop, which a large polaron's model doesn't describe. At Γ the valence bands are within 0.03 eV of this edge, which a parabola with that conductivity mass wouldn't be, so the holes' values are rough."]}, "run_times": {"this_property": ["r²SCAN+rVV10 finite-difference Γ-point phonons with their ground state (22 atoms, 36 k-points): 4.3 min on 16 vCPUs (AMD EPYC).", "r²SCAN DFPT permittivity and Born charges with their ground state (22 atoms, 36 k-points, further k-points of its own for the field's response): 29 s on 16 vCPUs (AMD EPYC).", "r²SCAN+rVV10 single point with band energies, 2 runs (22 atoms, 18 k-points): 26 s (bands at 105 k-points) and 38 s (bands at 196 k-points) on 16 vCPUs (AMD EPYC).", "Together these used 94 vCPU-minutes."]}}